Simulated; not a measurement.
{"formula": "CsTlCuCl6", "space_group": "C2", "property": "electric field gradients and quadrupole couplings", "method": {"name": "r²SCAN+U+rVV10 (U = 3 eV on Cu)", "program": "dft", "known_error": "In our tests on 74 crystals, none a known magnet or with a U, 83 quadrupole couplings lay typically 10% from the measured ones, but small ones can be far off, and in four salts with nearly degenerate d orbitals Fe's Mössbauer splittings were mostly 1.6 to 3 times too large."}, "notes": ["The gradients are for atoms at rest. Vzz is the tensor's principal value of largest size. A coupling is the size of eQVzz/h, for the isotope's tabulated quadrupole moment Q (Stone, IAEA, INDC(NDS)-0833, 2021). A site's number counts its element's sites in the structure's order.", "Spin–orbit coupling is left out, which can move the gradients at and beside Tl. In our tests it moved some heavy elements' by next to nothing, and Bi's in Bi₂Se₃ by over half.", "We haven't compared a gradient at Tl with measurement, so the known error doesn't cover it.", "The gradients are those of the magnetic state, whose order, uneven filling of the orbitals or slight distortion can give a site a gradient or an asymmetry that the structure's symmetry forbids. Where it makes a site's atoms differ, the largest is given. An NQR line leaves out the hyperfine field of that order, which would split it.", "The remaining notes are on the crystal's structure and ground state.", "In our tests on five chlorides and bromides, the gap in r²SCAN with a U was up to 1.5 eV too narrow.", "r²SCAN+U+rVV10 can choose the wrong magnetic order, or give one to a crystal that really has none.", "Where Cu is beyond divalent, the gap and the moments can be false: r²SCAN with a U gave both to LaCuO₃, whose films are paramagnetic metals (Wang et al., arXiv:2504.07369, 2025)."], "caution": "Some of these results are doubtful; see the notes after them.", "structure": {"cell": {"a": 6.882, "b": 10.686, "c": 7.759, "beta": 96.04}, "sites": [["Cs", "2a", 0, 0, 0], ["Tl", "2b", 0, 0.3554, 0.5], ["Cu", "2b", 0, 0.7056, 0.5], ["Cl", "4c", 0.1311, 0.5531, 0.6836], ["Cl", "4c", 0.1898, 0.2205, 0.7227], ["Cl", "4c", 0.1779, 0.8543, 0.6626]], "relaxed_in": "r²SCAN+U+rVV10 (U = 3 eV on Cu)", "starting_structure": "a calculated one from the Alexandria database"}, "values": {"sites": {"Cs": {"Vzz_1e21_V_per_m2": -6.31, "asymmetry": 0.05, "isotope": "133Cs", "quadrupole_coupling_size_MHz": 0.524, "highest_NQR_line_MHz": 0.112}, "Tl": {"Vzz_1e21_V_per_m2": -12.8, "asymmetry": 0.85}, "Cu": {"Vzz_1e21_V_per_m2": -14.7, "asymmetry": 0.01, "Vzz_axis": "at 85° to its shortest bond (to Cl)", "isotope": "63Cu", "quadrupole_coupling_size_MHz": 78.4, "highest_NQR_line_MHz": 39.2}, "Cl1": {"Vzz_1e21_V_per_m2": -12.2, "asymmetry": 0.65, "isotope": "35Cl", "quadrupole_coupling_size_MHz": 24.2, "highest_NQR_line_MHz": 12.9}, "Cl2": {"Vzz_1e21_V_per_m2": 17.1, "asymmetry": 0.19, "isotope": "35Cl", "quadrupole_coupling_size_MHz": 33.8, "highest_NQR_line_MHz": 17.0}, "Cl3": {"Vzz_1e21_V_per_m2": -13.6, "asymmetry": 0.54, "isotope": "35Cl", "quadrupole_coupling_size_MHz": 26.9, "highest_NQR_line_MHz": 14.1}}}, "ground_state": {"method": "r²SCAN+U+rVV10", "program": "dft", "energy_above_hull_meV_per_atom": 51, "magnetic_order": "ferromagnetic", "kind_of_order_is_decided_in_this_method": false}, "notes_on_the_results": {"notes": ["By Löwdin's projections, Cu's d orbitals hold 9.41 electrons, and dxy + dx²−y² − (dxz + dyz)/2 − dz² is −0.55, with z along the axis of Vzz. These counts move charge from anions to cations, so they compare only between sites with like neighbours, and to about 0.03 electron. A positive imbalance makes Vzz more positive, but uneven p orbitals, which aren't counted, often outweigh it.", "Where the asymmetry is near 1, Vzz's sign and axis say little.", "The remaining notes are on the crystal's structure and ground state.", "The magnetic order is undecided, since the lowest states are too close to rank with confidence.", "The gap depends on the order: in r²SCAN+U+rVV10 and on the same k-points, another state, with opposed spins and no net moment, has a gap that is 0.11 eV wider.", "The electrons with a U may settle in several states, and this is the lowest that a search found in this cell."]}, "run_times": {"this_property": ["r²SCAN+U+rVV10 single point with electric field gradients (9 atoms, 180 k-points, spin-polarised): 50 s on 16 vCPUs (Intel Xeon).", "r²SCAN+U+rVV10 single point (9 atoms, 180 k-points, spin-polarised): 42 s on 16 vCPUs (Intel Xeon).", "Together these used 25 vCPU-minutes."]}}